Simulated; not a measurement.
{"series": "Binding of NH₃, to give Au(I) with n × ammonia, at a net charge of +1", "what_changes": "the number of ligands, n", "about": "These values are gathered from the members' own records, and the series may have further members that aren't given here. A pair of members is compared in the methods that have both. The methods disagree on it if two put it in opposite orders, each by more than any stated margin, and it's otherwise too close to tell if one is within that margin. Signs are counted likewise. A percentage is null where the mean size is within the margin. Agreement between methods doesn't show that they're right.", "quantities": [{"quantity": "log₁₀ K of binding, with 12 outer waters", "methods_and_checks": ["Single points in def2-TZVPD and SMD water, with any CCSD(T) in a local approximation (DLPNO) and near its basis limit, on B3LYP-D4's structures and vibrations of the lowest forms that a learned potential proposed, at 25 °C. Any CCSD(T) has ωB97M-V's outer waters. All methods share their arrangements, which scatter by about 6 kJ/mol a solute, so small differences between members may be chance. Against 553 binding constants that were measured, or follow from measured constants, ωB97M-V's values with 12 outer waters were 2.5 powers of ten off on average (50% of their mean size), with a mean error of +1.8. The other methods' average misses were: PBE0-D3(BJ) 3.3, r²SCAN-D4 2.9, CCSD(T) 2.5 (on 131). Between like-charged cases that differ only in the ion or the ligand, the 2741 changes were off by 67% of their measured mean size, and 92% of the 1754 of a power of ten or more had the right sign. Within one oxidation state, the 2708 changes were off by 67% of their measured mean size, and 92% of the 1736 of a power of ten or more had the right sign. The check of ωB97M-V, whose marks were 2 powers of ten, 50% and 85%, was missed."], "members": [{"member": "n = 1", "note": "[Au(H₂O)₂]⁺ + NH₃ ⇌ [Au(NH₃)(H₂O)]⁺ + H₂O.", "ωB97M-V": 9.2, "PBE0-D3(BJ)": 9.5, "r²SCAN-D4": 8.9, "CCSD(T)": 10.6}, {"member": "n = 2", "note": "[Au(NH₃)(H₂O)]⁺ + NH₃ ⇌ [Au(NH₃)₂]⁺ + H₂O.", "ωB97M-V": 11.7, "PBE0-D3(BJ)": 11.8, "r²SCAN-D4": 11.1, "CCSD(T)": 12.8}], "agreement": {"margin": 0.5, "all methods": {"on_each_member's_sign": {"agree": 2, "disagree": 0}, "on_each_pair's_order": {"agree": 1, "disagree": 0}}, "PBE0-D3(BJ) against ωB97M-V": {"on_each_member's_sign": {"agree": 2, "disagree": 0}, "on_each_pair's_order": {"agree": 1, "disagree": 0}, "mean_difference": 0.2, "mean_absolute_difference_as_percent_of_the_mean_size": 1.9, "mean_absolute_difference_in_changes_between_members_as_percent_of_their_mean_size": 8.0}, "r²SCAN-D4 against ωB97M-V": {"on_each_member's_sign": {"agree": 2, "disagree": 0}, "on_each_pair's_order": {"agree": 1, "disagree": 0}, "mean_difference": -0.45, "mean_absolute_difference_as_percent_of_the_mean_size": 4.3, "mean_absolute_difference_in_changes_between_members_as_percent_of_their_mean_size": 12.0}, "CCSD(T) against ωB97M-V": {"on_each_member's_sign": {"agree": 2, "disagree": 0}, "on_each_pair's_order": {"agree": 1, "disagree": 0}, "mean_difference": 1.25, "mean_absolute_difference_as_percent_of_the_mean_size": 12.0, "mean_absolute_difference_in_changes_between_members_as_percent_of_their_mean_size": 12.0}}}, {"quantity": "log₁₀ K of binding, with no outer waters", "methods_and_checks": ["Single points in def2-TZVPD and SMD water, with any CCSD(T) in a local approximation (DLPNO) and near its basis limit, on B3LYP-D4's structures and vibrations of the lowest forms that a learned potential proposed, at 25 °C. Each species' form was chosen by ωB97M-V, allowing for outer waters, and so needn't be its lowest without them, or in another method. Against 553 binding constants that were measured, or follow from measured constants, ωB97M-V's values with no outer waters were 9.3 powers of ten off on average (185% of their mean size), with a mean error of +9.3. The other methods' average misses were: PBE0-D3(BJ) 10.0, r²SCAN-D4 10.1, LC-ωPBE-D3(BJ) 10.4, CCSD(T) 9.1 (on 188). Between like-charged cases that differ only in the ion or the ligand, the 2741 changes were off by 121% of their measured mean size, and 93% of the 1754 of a power of ten or more had the right sign. Within one oxidation state, the 2708 changes were off by 120% of their measured mean size, and 93% of the 1736 of a power of ten or more had the right sign. The check of ωB97M-V, whose marks were 2 powers of ten, 50% and 85%, was missed."], "members": [{"member": "n = 1", "note": "[Au(H₂O)₂]⁺ + NH₃ ⇌ [Au(NH₃)(H₂O)]⁺ + H₂O.", "ωB97M-V": 15.0, "PBE0-D3(BJ)": 16.7, "r²SCAN-D4": 16.5, "LC-ωPBE-D3(BJ)": 16.0, "CCSD(T)": 16.4}, {"member": "n = 2", "note": "[Au(NH₃)(H₂O)]⁺ + NH₃ ⇌ [Au(NH₃)₂]⁺ + H₂O.", "ωB97M-V": 12.4, "PBE0-D3(BJ)": 13.7, "r²SCAN-D4": 13.2, "LC-ωPBE-D3(BJ)": 13.4, "CCSD(T)": 13.4}], "agreement": {"margin": 0.5, "all methods": {"on_each_member's_sign": {"agree": 2, "disagree": 0}, "on_each_pair's_order": {"agree": 1, "disagree": 0}}, "PBE0-D3(BJ) against ωB97M-V": {"on_each_member's_sign": {"agree": 2, "disagree": 0}, "on_each_pair's_order": {"agree": 1, "disagree": 0}, "mean_difference": 1.5, "mean_absolute_difference_as_percent_of_the_mean_size": 10.9, "mean_absolute_difference_in_changes_between_members_as_percent_of_their_mean_size": 15.4}, "r²SCAN-D4 against ωB97M-V": {"on_each_member's_sign": {"agree": 2, "disagree": 0}, "on_each_pair's_order": {"agree": 1, "disagree": 0}, "mean_difference": 1.15, "mean_absolute_difference_as_percent_of_the_mean_size": 8.4, "mean_absolute_difference_in_changes_between_members_as_percent_of_their_mean_size": 26.9}, "LC-ωPBE-D3(BJ) against ωB97M-V": {"on_each_member's_sign": {"agree": 2, "disagree": 0}, "on_each_pair's_order": {"agree": 1, "disagree": 0}, "mean_difference": 1.0, "mean_absolute_difference_as_percent_of_the_mean_size": 7.3, "mean_absolute_difference_in_changes_between_members_as_percent_of_their_mean_size": 0.0}, "CCSD(T) against ωB97M-V": {"on_each_member's_sign": {"agree": 2, "disagree": 0}, "on_each_pair's_order": {"agree": 1, "disagree": 0}, "mean_difference": 1.2, "mean_absolute_difference_as_percent_of_the_mean_size": 8.8, "mean_absolute_difference_in_changes_between_members_as_percent_of_their_mean_size": 15.4}}}, {"quantity": "the product's shortest bond from the centre to that ligand, in Å", "methods_and_checks": ["B3LYP-D4 in C-PCM water, with no outer waters. Each species' form was chosen by ωB97M-V, allowing for outer waters, and so needn't be its lowest without them, or in another method."], "members": [{"member": "n = 1", "note": "In [Au(NH₃)(H₂O)]⁺.", "B3LYP-D4": 2.04}, {"member": "n = 2", "note": "In [Au(NH₃)₂]⁺.", "B3LYP-D4": 2.064}]}]}